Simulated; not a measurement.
{"formula": "Cs3Tb2US6", "space_group": "C2/m", "property": "relaxed structure and formation energy", "method": {"name": "r²SCAN+rVV10", "program": "our DFT code", "known_error": "On compounds of Pa to Cm in our tests, with or without rVV10, it missed over 50 measured formation enthalpies by 0.07 to 0.08 eV per atom and 147 volumes by 2.2% on average. Its competing phases and elements may have used any of our builds. Put on one zero, their energies agreed within 0.13 meV per atom in nine of ten, but about one magnetic run in fifty ended in another state."}, "notes": ["A learned potential took the relaxation's first steps, and DFT finished it. No distortion of lower symmetry was looked for, except any that an order of spins or orbitals brings, so the crystal may be unstable against one.", "The hull is built from a list of measured and predicted phases of these elements, in the same method. Most of those were relaxed by a learned potential and then loosely by DFT, which in a few left the potential's cell as it was.", "A label such as Cs1 counts that element's sites, in the structure's order.", "The formation energy is relative to bcc Cs, hcp Tb (taken without spin, though weak 5d moments would lower that metal by about 20 meV per atom in r²SCAN with 4f frozen), α-U and orthorhombic S₈.", "Our list of phases has no other structure of this formula, so none was compared.", "Tb is calculated as trivalent, with its 4f electrons held in the core, so their moment and levels are left out. Its PAW file is pslibrary's, regenerated with an added f projector that was set by agreement with VASP.", "Holding 4f in the core leaves false steps in formation energy from one lanthanide to the next. The energy above the hull mostly cancels these steps. A frozen 4f shell overstates the lanthanides' contraction.", "A partly filled 5f shell has several states in r²SCAN, and a calculation can end in one that is up to 0.1 eV per atom above the lowest, with another gap and another ranking of the magnetic orders.", "The moments on uranium are the spins alone, without the orbital moment, which opposes the spin and is usually as large or larger. The real moments on uranium, and their order, may be quite different, or they may vanish.", "Uranium has no stable isotope, so this crystal is radioactive.", "In our tests on compounds of Th, Pa and U, spin–orbit coupling's change in the formation energy was up to 0.08 eV per atom more positive in VASP than in our DFT code.", "Its values with spin–orbit coupling are our DFT code's without it, plus the changes that VASP finds in r²SCAN, since our DFT code can't add it with our PAW files that hold 4f electrons in the core.", "r²SCAN+rVV10 can give a metal moments that are too large, or that the real one lacks, and can choose the wrong order."], "caution": "Some of these results are doubtful; see the notes after them.", "values": {"formation_energy_eV_per_atom": -2.033, "energy_above_hull_meV_per_atom": 6, "band_gap_eV": 0.0, "states_at_fermi_level_per_eV_per_atom": 0.14, "unenhanced_sommerfeld_coefficient_mJ_per_K2_per_mol_of_atoms": 0.33, "density_g_per_cm3": 5.4, "volume_Å3_per_atom": 29.4, "magnetic_order_without_4f_moments": "ferromagnetic", "kind_of_order_is_decided_in_this_method": false, "net_moment_without_4f_moments_μB_per_formula_unit": 3.0, "formation_energy_with_spin_orbit_eV_per_atom": -2.012, "band_gap_with_spin_orbit_eV": 0.0, "states_at_fermi_level_with_spin_orbit_per_eV_per_atom": 0.13, "dimensions_of_bonding": 3, "is_polar": false, "nearest_neighbours_Å": {"Tb–S": 2.78, "U–S": 2.83, "Cs–S": 3.45}, "neighbours": {"Cs1": "6 S (2 at 3.45 and 4 at 3.48 Å)", "Cs2": "6 S (2 at 3.45 and 4 at 3.48 Å)", "Tb": "6 S at 2.78 Å [TbS₆ octahedron, angles 85 to 94°]", "U": "6 S at 2.83 Å [US₆ octahedron, angles 85 to 95°]", "S1": "2 Tb at 2.78 Å, 1 U at 2.83 Å and 3 Cs (1 at 3.45 and 2 at 3.48 Å)", "S2": "2 Tb at 2.78 Å, 1 U at 2.83 Å and 3 Cs (1 at 3.45 and 2 at 3.48 Å)"}, "lowest_mixture_of_other_formulas": [{"formula": "CsTbS2", "space_group": "P6_3/mmc", "share_of_atoms": 0.667, "formation_energy_eV_per_atom": -2.178, "structure_is_from": "the Materials Project"}, {"formula": "CsUS2", "space_group": "P6_3/mmc", "share_of_atoms": 0.333, "formation_energy_eV_per_atom": -1.758, "structure_is_from": "Alexandria"}], "energy_above_that_mixture_meV_per_atom": 6}, "structure": {"cell": {"a": 7.121, "b": 12.334, "c": 8.377, "beta": 106.46}, "sites": [["Cs", "2a", 0, 0, 0], ["Cs", "4g", 0, 0.3335, 0], ["Tb", "4h", 0, 0.1667, 0.5], ["U", "2d", 0, 0.5, 0.5], ["S", "4i", 0.2226, 0, 0.6846], ["S", "8j", 0.2311, 0.3306, 0.6848]], "relaxed_in": "r²SCAN+rVV10", "before_relaxation": {"source": "a calculated one from the Alexandria database", "space_group": "C2/m", "cell": {"a": 7.156, "b": 12.396, "c": 8.43, "beta": 106.44}, "sites": [["Cs", "2a", 0, 0, 0], ["Cs", "4g", 0, 0.3321, 0], ["Tb", "4h", 0, 0.1666, 0.5], ["U", "2d", 0, 0.5, 0.5], ["S", "4i", 0.2273, 0, 0.6828], ["S", "8j", 0.2276, 0.3332, 0.6824]]}}, "notes_on_the_results": {"notes": ["The values with spin–orbit coupling rest on a further run, with no atom moved and the spins started along c. All the others leave it out. With Pa to Cm we haven't tested the coupling's effect on the formation energy against measurement, and it can differ much between functionals and between programs. The coupling's change in the states at the Fermi level is from a coarse mesh of k-points, which in our tests left it up to 0.06 per eV per atom off.", "The states at the Fermi level are averaged over about 0.1 eV. Its bands overlap so little that this average may be what gives it most of them, so they and the Sommerfeld coefficient are only rough.", "Through its 6 S, Tb shares edges with 3 Tb and 3 U. Through its 6 S, U shares edges with 6 Tb. That count leaves out Cs.", "The magnetic order is undecided, since the lowest states are too close to rank with confidence.", "It has no gap, as the valence and conduction bands overlap, by at least 0.04 eV. r²SCAN puts the filled 5f levels of uranium too high and the empty ones too low, which can close a gap, and then makes its magnetic order unreliable.", "In VASP's r²SCAN, any gap with spin–orbit coupling is at most 0.03 eV.", "Its bands, in r²SCAN+rVV10, touch or overlap only slightly, and that functional can close a real gap."]}, "run_times": {"relaxation_and_ground_state": ["The learned potential PET-OMat, first guess at the structure, which DFT may not use (12 atoms): 8 s on 4 vCPUs (AMD EPYC).", "Our DFT code, r²SCAN+rVV10 single point (12 atoms, 30 k-points, spin-polarised): 41 s on 4 vCPUs (AMD EPYC).", "Our DFT code, r²SCAN+rVV10 single point, 7 runs (spin-polarised): from 37 s (12 atoms, 160 k-points, light settings) to 4.0 min (24 atoms, 80 k-points, light settings) on 16 vCPUs (Intel Xeon), summing to 12 min.", "Our DFT code, r²SCAN+rVV10 single point (48 atoms, 40 k-points, spin-polarised, light settings): 5.7 min on 32 vCPUs (AMD EPYC).", "Our DFT code, r²SCAN+rVV10 relaxation (12 atoms, 108 k-points, spin-polarised, 5 steps): 3.2 min on 16 vCPUs (Intel Xeon).", "Our DFT code, r²SCAN+rVV10 single point, 4 runs: from 12 s (12 atoms, 180 k-points, light settings) to 2.0 min (24 atoms, 90 k-points, spin-polarised, light settings) on 16 vCPUs (Intel Xeon), summing to 6.0 min.", "Our DFT code, r²SCAN+rVV10 single point with band energies, 4 runs (12 atoms, 240 k-points, spin-polarised): from 33 s (bands at 34 k-points) to 2.3 min (bands at 196 k-points) on 16 vCPUs, summing to 5.3 min."]}}